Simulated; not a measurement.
{"formula": "RbH2PO4", "space_group": "I-42d", "property": "electronic permittivity and Born charges", "method": {"name": "HSE06 perturbation theory, with the ions held, on the structure from r²SCAN", "program": "dft", "known_error": "In our tests of HSE06 on 19 crystals without moments, the electronic permittivity was typically 2% from the measured one, and at worst 35% too low, but no tested crystal was molecular or hydrogen-bonded."}, "notes": ["The indices and the reflectance, at normal incidence, hold well below the gap and above the vibrations, and the polarisability is by Clausius and Mossotti's relation. A single permittivity is a mean over directions, and the single index and the reflectance follow from the mean electronic permittivity. The principal indices are listed lowest first, and the birefringence is their spread.", "Tensors have x along a and y in the plane of a and b, and a Born tensor is that of the atom at its site's listed position, with a row for each direction of the field.", "The remaining notes are on the crystal's structure and ground state.", "A real form can lie above another if it is made at high pressure or temperature. DFT can also misrank two forms, as r²SCAN puts rutile above anatase, and hcp Co above bcc.", "The gap in r²SCAN is typically 20 to 30% too narrow, by our tests."], "caution": "Some of these results are doubtful; see the notes after them.", "structure": {"cell": {"a": 7.565, "c": 7.265}, "sites": [["Rb", "4a", 0, 0, 0], ["H", "8d", 0.3639, 0.25, 0.125], ["P", "4b", 0, 0, 0.5], ["O", "16e", 0.0916, 0.6406, 0.8711]], "relaxed_in": "r²SCAN", "starting_structure": "a calculated one from the Materials Project"}, "values": {"electronic_permittivity": 2.25, "refractive_index": 1.5, "principal_refractive_indices": [1.474, 1.513, 1.513], "birefringence": 0.039, "reflectance_below_the_gap": 0.04, "electronic_polarisability_Å3_per_formula_unit": 7.3, "electronic_permittivity_tensor": [[2.29, 0, 0], [0, 2.29, 0], [0, 0, 2.17]], "born_charges_e": [{"site": "Rb", "mean": 1.25, "tensor": [[1.18, 0.01, 0], [-0.01, 1.18, 0], [0, 0, 1.38]]}, {"site": "H", "mean": 1.09, "tensor": [[0.28, 0, 0], [0, 2.69, -0.16], [0, -0.6, 0.31]]}, {"site": "P", "mean": 3.24, "tensor": [[3.21, -0.54, 0], [0.54, 3.21, 0], [0, 0, 3.3]]}, {"site": "O", "mean": -1.67, "tensor": [[-2.29, -0.46, -0.41], [-0.18, -1.38, -0.34], [-0.55, -0.38, -1.32]]}]}, "measured": ["Measured: refractive index 1.4791 (at 589 nm, along c).", "Measured: refractive index 1.4811 (single crystal, at 532.1 nm, along c).", "Measured: refractive index 1.4765 (at 589.3 nm, along c, 298 K)."], "ground_state": {"method": "r²SCAN", "program": "dft", "energy_above_hull_meV_per_atom": 10, "magnetic_order": "none"}, "notes_on_the_results": {"notes": ["The structure's stability wasn't tested in HSE06. In r²SCAN a vibration at Γ is imaginary, at 761i cm⁻¹.", "The remaining notes are on the crystal's structure and ground state.", "The crystal lies 10 meV per atom above another structure of this formula, one from the Materials Project in space group Fdd2."]}, "run_times": {"this_property": ["HSE06 single point (16 atoms, 16 k-points): 10 s on 16 vCPUs (Intel Xeon).", "HSE06 DFPT permittivity and Born charges with their ground state (16 atoms, 16 k-points, further k-points of its own for the field's response): 48 s on 16 vCPUs (Intel Xeon).", "Together these used 15 vCPU-minutes."]}}